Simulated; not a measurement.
{"property": "capture of carriers at a defect's level", "host": "monoclinic HfO₂", "formula": "HfO2", "space_group": "P2_1/c", "defect": "As on a site of O", "symbol": "As_O", "level": "(0/-1)", "series": ["Capture at the levels of As_O in monoclinic HfO₂", "Capture at the (0/-1) level of As_O in monoclinic HfO₂, alone and with a neighbouring defect", "Capture at the (0/-1) level of defects on a site of O in monoclinic HfO₂", "Capture at the (0/-1) level of As on an anion's site, in several hosts"], "method": "Every value is calculated by DFT, and not measured, in our plane-wave PAW DFT code. Each is under its method's name: the screened hybrid HSE06; DD-r²SCAN, which is r²SCAN with a share of 1/ε∞ = 0.22 of unscreened exact exchange; the middle-range hybrid HISS; or plain r²SCAN, whose gap is too narrow. The cell has 144 sites, on r²SCAN's lattice, with one mean-value k-point and smooth cutoffs centred on 510 eV (HSE06 and HISS) and 540 eV (DD-r²SCAN and r²SCAN). Each charge's start came from a search of many sites, shapes and spins in r²SCAN and HSE06. HSE06 relaxed those starts. To find two states that a downhill path joins, one charge's structure is then given the other charge and relaxed. Each method relaxed both states at those spins, and followed each along the line through the minima, with closed shells kept unpolarised. Lower electronic states were searched for at both minima's structures, and not at the other points. The points take a looser SCF tolerance than the default, which moved a test's energy by under 0.2 meV. Where the carrier leaves its orbital on the defect, the difference of the two curves is extended as a straight line. Levels have Kumagai and Oba's correction (Phys. Rev. B 89, 195205), and count from that method's own band edges. The ions beyond the cell are added, as a second vibration that a point charge displaces, to the relaxation energies, Huang–Rhys factors, light, barriers and cross-sections. Cross-sections follow Alkauskas, Yan and Van de Walle (Phys. Rev. B 90, 075202), on each method's anharmonic curves. All take HSE06's electron–phonon coupling with the bands within 26 meV of the edge, uncorrected for the cell's charge, and a point charge's Sommerfeld factor at HSE06's harmonic mean mass. That analysis is by our own code. There is no spin–orbit coupling, dispersion term, vibrational entropy or narrowing of the gap by vibrations.", "lab_check": {"result": "This kind missed most of the marks that were set before it was compared with measurements. Only its levels passed. The figures are HSE06's, mostly for Si, Ge and GaN, and no gate oxide or silicon nitride was checked.", "levels": "Passed in HSE06 and DD-r²SCAN, and missed in the other two. 55 of 57 were found, and missed by 0.13 eV on average (10% of the gap), and by up to 0.67. DD-r²SCAN's missed by 0.13, HISS's by 0.18 and r²SCAN's by 0.28. Differences within a host missed by 0.14 eV, which is 90% of their mean size, though those over 0.2 eV had the right sign in 93% of pairs. The only three in oxides (Ga₂O₃ and ZnO) were all about 0.4 eV too shallow (34 to 71% of their depth). HSE06's gaps of GaN and AlN are 8% too narrow, and the other hybrids' 5 to 16% too wide. Oxides' gaps may be further off.", "relaxation_energies": "Missed. 20 were too large by 0.17 eV on average (53% of the measured mean), as an offset and not a factor, and the other hybrids' were larger still. In GaN about 0.07 eV of that comes from how the measured ones are defined. Changes within a host were good to 28%, and those over 0.1 eV had the right sign in 96% of pairs. Ten phonon energies were 37% too low, largely as they leave out the ions beyond the cell.", "light": "Missed. All 16 energies were too low, by 0.45 eV on average (17%; DD-r²SCAN's missed by 12% and HISS's by 11%) and by up to 1.3 in ZnO, though changes over 0.2 eV within a host all had the right sign. Ten widths in GaN were within 11% on average, but their order was unreliable.", "cross_sections": "Missed badly. 30 of 44 got a value. The 16 that release under three times their relaxation energy were off by a median factor of 10, and by up to 10⁵. The other 14 were off by a median factor of about 6,000, and by up to 10¹⁰ or more, nearly all too low, as were all 7 at attractive centres.", "barriers": "Missed. The cross-sections' own had a value for only 11, which missed by 0.02 eV on average, or as much as their size. Of the 16 classical barriers on the curves, 8 were under 0.1 eV, and the rest were 0.12 to 2.3 eV. So a high barrier or a small cross-section here doesn't show that the real capture is slow."}, "known_error": "A random sample, of 69 levels of 25 defects, was repeated in HSE06 in a cell about twice as large, at one k-point. In gaps over 2 eV the levels moved by 0.3% of the gap on average, the relaxation energies by 1.5% of their mean and the barriers by 5% of theirs. In narrower gaps those were 1.3%, 7% and 27%, the last mostly in a few cases. Cross-sections typically moved under twofold, but at worst by over 10⁵ (in Ge). By the later, fuller set of those repeats, about one in nine distances between the minima, and one in seven Huang–Rhys factors, moved by 10% or more. Searching 26 crossings in all coordinates changed their barriers by about 20% of their mean, and lowered 5 by over 0.1 eV. In a small cell, VASP's HSE06 repeated 172 sums of the two relaxation energies to 0.3% of their mean in the wider gaps, and to 0.5% in the narrower. In one more it ended in another electronic state, and was 55% higher. A barrier that rests on an extended curve is rough. Searching 47 defects again, with three times the random moves, found a state that was over 0.1 eV lower at 5 of their 154 stable charges (3%), all in oxides.", "definitions": "Q is the mass-weighted distance along the straight line from the higher charge's minimum (x = 0) to the lower's (x = 1). A charge's relaxation energy is its energy at the other's structure above its own minimum. Its phonon energy is from the cell's curvature along Q about that minimum, and its Huang–Rhys factor counts the phonons in its relaxation. A barrier on the curves is the least classical energy at which the two states meet, with the carrier at its band's edge. Tunnelling or a crossing off the line can make a real activation energy far lower, and a repulsive centre's field adds to it. Marcus's is (released − λ)²/4λ, for the mean relaxation energy λ, where the two are within twofold. A capture is inverted if it releases more than the final charge's relaxation energy. Light's energies are vertical ones, between the level and that band's edge. They're given where they lie in the gap and both charges keep the carrier on the defect, and don't show that it glows. A width is at half height, for a Gaussian. It takes one vibration along the line for all those in the cell, and so is narrower than they would give wherever soft and stiff ones both take part. A cross-section is for direct capture by many phonons alone, into one final structure, and is the coefficient over √(3kT/m), with the density-of-states mass. It leaves out capture through excited or hydrogen-like states, other vibrations, Auger capture and light, so a real one can be far larger. The carrier is taken to be in its band, though many oxides trap holes by themselves. A host's atom between the sites, with an empty site beside it, has sometimes just swung aside by about 1 Å, with its bonds whole. A small v is a vacancy.", "notes_with_values_in_HSE06_unless_they_name_another_method": ["In this host HSE06 traps a hole with no defect, about 0.11 eV from its band's edge. So a defect binds one only by as much as its level is deeper than that."], "band_gap_eV": {"HSE06": 5.72, "DD-r²SCAN": 6.58, "HISS": 6.58, "r²SCAN": 4.59}, "level_above_valence_band_eV": {"HSE06": 3.47, "DD-r²SCAN": 3.94, "HISS": 4.08, "r²SCAN": 2.74}, "distance_between_the_minima_u½Å": {"HSE06": 2.43, "DD-r²SCAN": 2.39, "HISS": 2.41, "r²SCAN": 2.33}, "longest_move_of_an_atom_Å": {"HSE06": 0.14, "DD-r²SCAN": 0.14, "HISS": 0.15, "r²SCAN": 0.14}, "part_of_each_relaxation_energy_from_ions_beyond_the_cell_eV": 0.28, "states": [{"charge": 0, "net_spin_μB": 1, "structure_in_HSE06": "One As lies between the sites, with 4 Hf at 2.46 to 2.79 Å and 8 O at 2.60 to 3.02 Å. Only an atom's twelve nearest neighbours are counted, and others may be as near as the last.", "relaxation_energy_eV": {"HSE06": 0.93, "DD-r²SCAN": 0.94, "HISS": 0.98, "r²SCAN": 0.87}, "phonon_energy_meV": {"HSE06": 30, "DD-r²SCAN": 31, "HISS": 31, "r²SCAN": 30}, "Huang_Rhys_factor": {"HSE06": 25.0, "DD-r²SCAN": 25.0, "HISS": 26.0, "r²SCAN": 23.0}}, {"charge": -1, "net_spin_μB": 0, "structure_in_HSE06": "One As lies 0.92 Å from a 3-fold site of O, with 5 Hf at 2.44 to 3.06 Å and 7 O at 2.73 to 2.99 Å. Only an atom's twelve nearest neighbours are counted, and others may be as near as the last.", "relaxation_energy_eV": {"HSE06": 0.96, "DD-r²SCAN": 0.97, "HISS": 1.01, "r²SCAN": 0.89}, "phonon_energy_meV": {"HSE06": 31, "DD-r²SCAN": 32, "HISS": 33, "r²SCAN": 31}, "Huang_Rhys_factor": {"HSE06": 25.0, "DD-r²SCAN": 25.0, "HISS": 25.0, "r²SCAN": 23.0}}], "electron_capture": {"reaction": "As_O(0) + e⁻ → As_O(-1)", "centre": "neutral", "energy_released_eV": {"HSE06": 2.25, "DD-r²SCAN": 2.64, "HISS": 2.5, "r²SCAN": 1.84}, "Marcus's_barrier_eV": {"HSE06": 0.45, "DD-r²SCAN": 0.74, "HISS": 0.57, "r²SCAN": 0.26}, "emitted_light_eV": {"HSE06": 1.29, "DD-r²SCAN": 1.66, "HISS": 1.49, "r²SCAN": 0.95}, "its_width_at_0_K_eV": {"HSE06": 0.49, "DD-r²SCAN": 0.5, "HISS": 0.51, "r²SCAN": 0.48}, "absorbed_light_that_frees_the_carrier_eV": {"HSE06": 3.17, "DD-r²SCAN": 3.58, "HISS": 3.48, "r²SCAN": 2.71}, "direct_multiphonon_cross_section_at_300_K_cm²": {"HSE06": 1.6e-19, "DD-r²SCAN": 6.1e-22, "HISS": 1.4e-20, "r²SCAN": 8.1e-18}, "its_range_among_the_hybrids_in_decades": 2.4, "in_HSE06": {"coupling_eV_per_u½Å": 0.014, "coupling_taken_at": "As_O(-1)", "Sommerfeld_factor_at_300_K": 1.0, "coefficient_at_300_K_cm³_per_s": 1.5e-12, "cross_section_cm²": {"150 K": 3.2e-20, "450 K": 8.1e-19}, "its_activation_energy_near_300_K_eV": 0.09}}, "hole_capture": {"reaction": "As_O(-1) + h⁺ → As_O(0)", "centre": "attractive", "energy_released_eV": {"HSE06": 3.47, "DD-r²SCAN": 3.94, "HISS": 4.08, "r²SCAN": 2.74}, "barrier_rests_on_an_extended_curve_in": "HSE06, DD-r²SCAN, HISS and r²SCAN", "barrier_on_the_curves_eV": {"DD-r²SCAN": "over 2.5", "HISS": "over 2.5"}, "Marcus's_barrier_eV": {"HSE06": 1.7, "DD-r²SCAN": 2.32, "HISS": 2.39, "r²SCAN": 0.99}, "emitted_light_eV": {"HSE06": 2.55, "DD-r²SCAN": 3.0, "HISS": 3.1, "r²SCAN": 1.87}, "its_width_at_0_K_eV": {"HSE06": 0.49, "DD-r²SCAN": 0.49, "HISS": 0.5, "r²SCAN": 0.47}, "absorbed_light_that_frees_the_carrier_eV": {"HSE06": 4.43, "DD-r²SCAN": 4.92, "HISS": 5.09, "r²SCAN": 3.63}, "doubts_on_the_cross_section": "In HSE06 the capture releases over three times its relaxation energy, where one vibration gives far too little, and other routes usually take over. An attractive centre often captures much faster through its hydrogen-like states.", "direct_multiphonon_cross_section_at_300_K_cm²": {"HSE06": "under 1e-24", "DD-r²SCAN": "under 1e-24", "HISS": "under 1e-24", "r²SCAN": 6.1e-24}, "in_HSE06": {"coupling_eV_per_u½Å": 0.0049, "coupling_taken_at": "As_O(0)", "Sommerfeld_factor_at_300_K": 15.0}}, "agreement_between_methods": {"the_level_lies": {"in the gap's upper half": "HSE06, DD-r²SCAN, HISS and r²SCAN"}, "the_lower_barrier_on_the_curves_is": {"the electron's": "HSE06, DD-r²SCAN, HISS and r²SCAN"}, "the_electron's_capture_is": {"inverted": "HSE06, DD-r²SCAN, HISS and r²SCAN"}, "the_hole's_capture_is": {"inverted": "HSE06, DD-r²SCAN, HISS and r²SCAN"}, "range_of_λ_among_the_hybrids_as_percent_of_its_mean": 5}, "atoms_in_HSE06": {"orbital_that_takes_the_carrier": "By Löwdin's projections at x = 0.5 and one k-point, which can make like atoms differ, it has 53% on As1 (mostly p), 8% on Hf2 (mostly d) and 6% on Hf4 (mostly d), and 1% on the half of the atoms that is furthest from the defect.", "bonds_and_near_distances_that_change_most_Å_from_0_to_-1": ["Hf4–As1 2.795 → 2.638", "Hf5–As1 3.189 → 3.060", "O3–Hf7 2.223 → 2.112", "Hf6–As1 3.538 → 3.618", "Hf2–O4 2.281 → 2.356", "Hf2–As1 2.503 → 2.450"], "columns": "atom | place at x = 0, in Å from the defect's middle | move to x = 1, in Å | moments at x = 0 and 1, in μB | Bader charges likewise", "nearest_atoms": ["As1 | 0.00 0.00 0.00 | -0.07 -0.02 -0.12 | 0.50 0.00 | -0.90 -1.35", "Hf1 | 2.30 0.67 -0.56 | -0.07 0.00 0.02 | 0.02 0.00 | 2.58 2.57", "Hf2 | -1.12 -2.24 -0.05 | 0.03 -0.01 0.02 | 0.09 0.00 | 2.59 2.56", "O1 | 1.04 2.38 0.03 | 0.07 0.06 0.00 | 0.04 0.00 | -1.35 -1.37", "O2 | -0.36 -1.67 2.02 | -0.04 -0.04 0.08 | 0.06 0.00 | -1.35 -1.36", "Hf3 | -1.30 0.12 2.44 | 0.01 -0.02 -0.03 | 0.00 0.00 | 2.71 2.71", "O3 | -1.55 1.73 -1.55 | -0.08 0.09 -0.07 | 0.07 0.00 | -1.41 -1.42", "Hf4 | -0.46 0.18 -2.75 | 0.00 0.02 0.03 | 0.05 0.00 | 2.67 2.62", "O4 | -2.03 -1.04 -1.76 | -0.06 0.00 -0.03 | 0.00 0.00 | -1.42 -1.41", "Hf5 | -3.10 0.55 -0.54 | 0.05 -0.01 -0.02 | 0.01 0.00 | 2.77 2.75", "Hf6 | 1.50 -2.45 2.06 | -0.02 0.01 0.01 | 0.01 0.00 | 2.77 2.77", "Hf7 | -2.70 2.74 -3.16 | -0.01 0.02 -0.01 | 0.01 0.00 | 2.77 2.77"]}, "curves_in_HSE06": {"columns": "x | Q in u½Å | the cell's energy in eV above its own minimum, of As_O(0) | of As_O(-1). Brackets mark a point that the curve leaves out, as one charge's electrons are changing their state there or before it, and a dash one that wasn't obtained.", "points": ["-2.06 | -5.00 | 2.581 | (5.168)", "-1.50 | -3.64 | 1.394 | 3.790", "-0.97 | -2.37 | 0.597 | 2.482", "-0.47 | -1.14 | 0.139 | 1.415", "0.00 | 0.00 | 0.000 | 0.671", "0.25 | 0.61 | 0.040 | 0.382", "0.50 | 1.21 | 0.160 | 0.171", "0.75 | 1.82 | 0.361 | 0.043", "1.00 | 2.43 | 0.644 | 0.000", "1.45 | 3.52 | 1.362 | 0.145", "1.91 | 4.65 | 2.383 | 0.608", "2.38 | 5.78 | (3.644) | 1.409", "2.85 | 6.93 | – | 2.612"]}, "host_crystal": {"primitive_cell_Å": ["5.1136 0.0000 -0.0068", "0.0000 5.1816 0.0000", "-0.8647 0.0000 5.2237"], "supercell_matrix": [[-1, 2, -1], [1, 2, 1], [2, -1, -1]], "nearest_image_Å": 12.4, "means_over_directions_in_r²SCAN": {"optical_permittivity": 4.55, "static_permittivity": 17.6, "mean_longitudinal_optical_phonon_meV": 83}, "masses_of_one_band_and_valley_in_HSE06": {"electron": {"density_of_states": 1.6, "harmonic_mean": 1.3}, "hole": {"density_of_states": 3.1, "harmonic_mean": 2.7}}}, "notes_on_the_results": {"notes_with_values_in_HSE06_unless_they_name_another_method": ["As_O(0) is never the lowest charge (a negative U), by at least 0.08 eV: +1 and -1 are equal at 3.55 eV from the valence band's edge."]}, "run_times": ["HSE06 relaxation and search for lower electronic states in our DFT code, 3 runs (144 atoms): 28 to 32 s each on one H200.", "HSE06 in our DFT code: both charges' relaxations, the points of both curves, and the searches for lower electronic states (144 atoms): 240 s on one H200.", "HSE06 relaxation of the perfect supercell, and band edges in the primitive cell, in our DFT code (144 atoms): 19 s on one H200.", "HSE06 electron–phonon couplings with the band edges in our DFT code (144 atoms): 156 s on one H200.", "DD-r²SCAN in our DFT code: both charges' relaxations, the points of both curves, and the searches for lower electronic states (144 atoms): 293 s on one H200.", "DD-r²SCAN relaxation of the perfect supercell, and band edges in the primitive cell, in our DFT code (144 atoms): 17 s on one H200.", "HISS in our DFT code: both charges' relaxations, the points of both curves, and the searches for lower electronic states (144 atoms): 297 s on one H200.", "HISS relaxation of the perfect supercell, and band edges in the primitive cell, in our DFT code (144 atoms): 49 s on one H200.", "r²SCAN in our DFT code: both charges' relaxations, the points of both curves, and the searches for lower electronic states (144 atoms): 1,044 s on 32 vCPUs (AMD EPYC).", "r²SCAN relaxation of the perfect supercell, and band edges in the primitive cell, in our DFT code (144 atoms): 20 s on 32 vCPUs (AMD EPYC)."]}